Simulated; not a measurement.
{"material": "amorphous Al₀.₆Mg₀.₄O₁.₃ on monolayer WS₂", "family": "amorphous insulators on monolayer channels", "design": {"channel": "WS2", "host": "Al", "guest": "Mg", "share": 0.4, "nitrogen": 0}, "what": "one periodic stack of amorphous Al₀.₆Mg₀.₄O₁.₃ and monolayer WS₂, with two interfaces", "formula": "Al36Mg24W12H8O82S24", "method": "A stack is periodic, with one perfect trigonal prismatic sheet of 12 formula units between the two faces of a film of the insulator. The film was melted and quenched alone by the learned potential PET-MAD, with every mass set to 25 u, and four hydrogens on each face, which extra anions balance (two H₂O in an oxide). Restraints kept it within 21 Å, the anions apart, and each hydrogen on an anion near its face. That potential, with D3's dispersion, laid the sheet on the film and set the stack's height. Then r²SCAN+rVV10 relaxed its atoms for up to about eight steps at Γ, and r²SCAN at one other k-point lined up the sheet and the film's middle by the potentials at their atoms. The insulator's edges are medians over 6 cells of the glass alone, which PET-MAD quenched and r²SCAN relaxed. They are from PBE0 with 1/ε∞ of exact exchange, in one snapshot of PET-MAD's zero-point and 300 K vibrations. The sheet is cut from the 2H crystal, as r²SCAN+rVV10 relaxes that. Its edges are the free sheet's in HSE06, each moved as spin–orbit coupling moves r²SCAN's. The code is our DFT code, but for the crystal, the spin–orbit shifts and the glass's ε∞, which are VASP's.", "check_against_measurements": {"summary": "This method failed its check, against 20 barriers for holes by photoemission on MoS₂ and WS₂ of one or more layers. A change of insulator was 1.31 eV off (root mean square), where 0.5 was allowed and predicting no change gives 1.28. The values were 1.0 eV off, and the worst, one each of TiO₂ and ZnO, 2.5 eV. Three changes of channel on silica were 0.95 eV off, against 0.57. Six conduction edges by internal photoemission were from 0.4 eV too low to 1.4 eV too high. These figures are from before hydrogen was tethered to the anions in the melt. The channel's gap, which the barrier for electrons subtracts, is unchecked, as are the density, the permittivity and the bonds.", "properties": {}}, "caveats": ["The barriers rest on the dipoles of the film's faces, which the potential and the assumed amount of hydrogen set, and the standard errors leave that out. The potential feels no long-range field, and nothing keeps a film unpolarised. So a stack's barriers are for the film's middle, between faces whose own can differ by 2 eV. An insulator that is grown on a sheet may meet it quite differently, and its screening of the sheet's gap isn't included.", "A stack has a gap if r²SCAN gives it over 0.3 eV at its one k-point. The others are averaged in, and the mean is unsound if they are the majority.", "By our own rule, a cell is partly crystallised if its cations' strongest Bragg peak is over half a perfect crystal's. Glassy ones have 0.15 to 0.4 of it, and some lie between.", "The hybrid's gaps of these glasses can miss those of real films by about 2 eV either way. Silica's is 9.9 eV against a measured 8.9 (Afanas'ev and Stesmans, 2000).", "The quick quench leaves defects in some films, such as molecules of water, or silicon with under four anions."], "against_photoemission": "This very pair wasn't compared. In the check's Al₂O₃ on monolayer WS₂, the barrier for holes is 0.32 eV above one group's measured value. This design may miss by another amount.", "this_stack": {"electron_barrier_ev": 2.621, "hole_barrier_ev": 2.143, "r2scan_gap_at_one_k_point_ev": 1.676}, "mean_of_all_stacks": {"electron_barrier_ev": 2.429, "hole_barrier_ev": 2.337, "percent_with_a_gap": 100.0}, "partly_crystallised": false, "strongest_bragg_peak_of_the_cations": 0.259, "closest_pair_across_without_hydrogen": {"atoms": "S–O", "angstrom": 3.15}, "hydrogens_on_no_anion": 0, "oxygens_with_two_or_more_hydrogens": 0, "quench_ps": 14.4, "structure_from_learned_potential": {"lattice_angstrom": [[10.97, 0.0, 0.0], [-5.485, 9.5, 0.0], [0.0, 0.0, 25.199]], "sites_fractional": [["W", 0.1815, 0.6757, 0.0639], ["S", 0.8477, 0.3436, 0.0014], ["S", 0.8492, 0.3431, 0.1244], ["W", 0.3481, 0.0089, 0.0636], ["S", 0.0145, 0.6778, 0.0037], ["S", 0.0142, 0.6758, 0.126], ["W", 0.1803, 0.1759, 0.0632], ["S", 0.8471, 0.841, 0.0017], ["S", 0.8462, 0.8427, 0.1258], ["W", 0.3471, 0.5088, 0.063], ["S", 0.0134, 0.1742, 0.0005], ["S", 0.0133, 0.1755, 0.1248], ["W", 0.514, 0.8422, 0.0632], ["S", 0.1809, 0.51, 0.001], ["S", 0.1805, 0.5082, 0.1251], ["W", 0.514, 0.3424, 0.0633], ["S", 0.1812, 0.0083, 0.0023], ["S", 0.1809, 0.0101, 0.1254], ["W", 0.68, 0.6749, 0.0637], ["S", 0.3472, 0.3417, 0.0012], ["S", 0.3466, 0.3422, 0.1251], ["W", 0.8467, 0.0085, 0.0629], ["S", 0.5143, 0.6756, 0.0013], ["S", 0.513, 0.6753, 0.1254], ["W", 0.6807, 0.1754, 0.0627], ["S", 0.3469, 0.8424, 0.0017], ["S", 0.3479, 0.8426, 0.1257], ["W", 0.8468, 0.5091, 0.0638], ["S", 0.5139, 0.1752, 0.0012], ["S", 0.5139, 0.1761, 0.1249], ["W", 0.0133, 0.843, 0.0645], ["S", 0.6813, 0.509, 0.0015], ["S", 0.6802, 0.5084, 0.1257], ["W", 0.0147, 0.3421, 0.0626], ["S", 0.68, 0.0089, 0.0008], ["S", 0.6807, 0.0086, 0.1247], ["Al", 0.5917, 0.4159, 0.7166], ["O", 0.5735, 0.7323, 0.4911], ["O", 0.1733, 0.4107, 0.5303], ["Al", 0.19, 0.0145, 0.2938], ["O", 0.3422, 0.5661, 0.4256], ["O", 0.7744, 0.0292, 0.8561], ["O", 0.4746, 0.7115, 0.7042], ["O", 0.742, 0.9747, 0.5536], ["O", 0.8997, 0.419, 0.6953], ["Al", 0.3832, 0.9401, 0.5444], ["Al", 0.6219, 0.6552, 0.3233], ["Mg", 0.0427, 0.5125, 0.3147], ["O", 0.2305, 0.0021, 0.6575], ["Al", 0.309, 0.1152, 0.7178], ["Al", 0.3343, 0.9171, 0.6655], ["Mg", 0.8878, 0.542, 0.6433], ["Mg", 0.1171, 0.2521, 0.3299], ["Al", 0.3708, 0.2135, 0.5274], ["Al", 0.2939, 0.594, 0.3619], ["O", 0.876, 0.694, 0.6827], ["Al", 0.3859, 0.8413, 0.8302], ["O", 0.2521, 0.4313, 0.6468], ["O", 0.049, 0.321, 0.8762], ["Mg", 0.7534, 0.4299, 0.2798], ["Mg", 0.571, 0.1696, 0.6343], ["Mg", 0.0831, 0.3395, 0.7916], ["O", 0.4745, 0.7423, 0.8211], ["Al", 0.8436, 0.6893, 0.7536], ["O", 0.9164, 0.9605, 0.6996], ["O", 0.4732, 0.6943, 0.3421], ["O", 0.794, 0.5411, 0.5759], ["O", 0.1825, 0.4474, 0.324], ["O", 0.2521, 0.195, 0.3081], ["Al", 0.6949, 0.1285, 0.8405], ["Mg", 0.4419, 0.9965, 0.4319], ["O", 0.3026, 0.0099, 0.2448], ["Al", 0.586, 0.8893, 0.3365], ["Mg", 0.7716, 0.1413, 0.7145], ["O", 0.5124, 0.0185, 0.8351], ["O", 0.2631, 0.7307, 0.7807], ["Mg", 0.4886, 0.1223, 0.7773], ["O", 0.692, 0.189, 0.2265], ["O", 0.8376, 0.9525, 0.466], ["O", 0.6906, 0.3982, 0.4676], ["O", 0.4563, 0.2722, 0.7469], ["Al", 0.4369, 0.3225, 0.3142], ["Al", 0.6547, 0.9191, 0.4871], ["Al", 0.1662, 0.022, 0.5968], ["O", 0.6797, 0.962, 0.7474], ["O", 0.6858, 0.7863, 0.6464], ["O", 0.4586, 0.0656, 0.7007], ["O", 0.0669, 0.5166, 0.6021], ["O", 0.4519, 0.9097, 0.3025], ["Mg", 0.6773, 0.8614, 0.8146], ["O", 0.123, 0.2141, 0.4158], ["Al", 0.2441, 0.6659, 0.6041], ["Mg", 0.105, 0.9627, 0.8166], ["O", 0.2475, 0.816, 0.8731], ["O", 0.9761, 0.451, 0.8049], ["O", 0.2338, 0.8368, 0.4439], ["O", 0.2349, 0.7394, 0.663], ["Mg", 0.5122, 0.0933, 0.2673], ["Mg", 0.834, 0.557, 0.5023], ["Mg", 0.0896, 0.6756, 0.8219], ["O", 0.9811, 0.2433, 0.7254], ["O", 0.6975, 0.0717, 0.3261], ["Al", 0.8334, 0.1473, 0.5842], ["Mg", 0.9683, 0.1003, 0.8692], ["O", 0.4182, 0.6847, 0.5955], ["Al", 0.8359, 0.4014, 0.759], ["O", 0.7425, 0.607, 0.2986], ["Mg", 0.4519, 0.5662, 0.5336], ["Al", 0.0296, 0.1144, 0.731], ["O", 0.9836, 0.7613, 0.7967], ["Mg", 0.5928, 0.8956, 0.6114], ["O", 0.7437, 0.4978, 0.759], ["Al", 0.3085, 0.3872, 0.7081], ["O", 0.9655, 0.1335, 0.2811], ["O", 0.5296, 0.523, 0.5937], ["Mg", 0.8666, 0.7961, 0.4145], ["O", 0.4706, 0.4914, 0.2907], ["O", 0.0084, 0.5699, 0.8928], ["Al", 0.1765, 0.3189, 0.5897], ["O", 0.719, 0.7424, 0.7654], ["Al", 0.1127, 0.7413, 0.4947], ["Al", 0.5276, 0.6981, 0.4219], ["O", 0.5335, 0.9938, 0.501], ["Al", 0.0235, 0.437, 0.5383], ["O", 0.9784, 0.7332, 0.3694], ["Al", 0.9261, 0.7077, 0.301], ["O", 0.6633, 0.6746, 0.3939], ["Mg", 0.8304, 0.1899, 0.2719], ["O", 0.0135, 0.5545, 0.4934], ["Al", 0.6646, 0.8179, 0.7158], ["O", 0.7134, 0.2229, 0.7757], ["O", 0.0021, 0.2256, 0.6105], ["O", 0.0483, 0.986, 0.8888], ["O", 0.853, 0.3438, 0.3248], ["O", 0.2662, 0.4684, 0.7597], ["O", 0.5209, 0.2537, 0.5678], ["O", 0.4002, 0.3774, 0.4975], ["O", 0.7075, 0.8408, 0.3014], ["Al", 0.6184, 0.4286, 0.5936], ["O", 0.4911, 0.4915, 0.6957], ["O", 0.7184, 0.1128, 0.6378], ["O", 0.2076, 0.2019, 0.706], ["O", 0.932, 0.9793, 0.3717], ["O", 0.2395, 0.9776, 0.3561], ["O", 0.2705, 0.0121, 0.5445], ["O", 0.9594, 0.5887, 0.2687], ["O", 0.0566, 0.1227, 0.7997], ["O", 0.7628, 0.2703, 0.8835], ["O", 0.9555, 0.766, 0.487], ["Al", 0.8913, 0.9615, 0.3041], ["O", 0.5732, 0.8862, 0.4124], ["Mg", 0.262, 0.1447, 0.4002], ["O", 0.9812, 0.9092, 0.5939], ["O", 0.2296, 0.1978, 0.5749], ["Al", 0.8753, 0.8351, 0.6514], ["Mg", 0.2463, 0.3815, 0.4604], ["Al", 0.9298, 0.3973, 0.8729], ["Al", 0.159, 0.8025, 0.3805], ["Mg", 0.0397, 0.3817, 0.6658], ["Al", 0.7507, 0.2085, 0.371], ["O", 0.602, 0.1851, 0.4065], ["O", 0.8564, 0.2786, 0.5374], ["Al", 0.4907, 0.6118, 0.645], ["Al", 0.5375, 0.3032, 0.432], ["Al", 0.9353, 0.0941, 0.4219], ["O", 0.2705, 0.0181, 0.7758], ["O", 0.3874, 0.1494, 0.4603], ["Al", 0.3669, 0.6562, 0.7628], ["O", 0.2007, 0.6838, 0.351], ["O", 0.4506, 0.9606, 0.6082], ["O", 0.8463, 0.1918, 0.4245], ["O", 0.645, 0.373, 0.657], ["Mg", 0.8761, 0.8737, 0.5287], ["O", 0.0051, 0.8936, 0.2808], ["O", 0.4414, 0.3304, 0.3832], ["O", 0.2396, 0.7618, 0.5452], ["Mg", 0.7263, 0.2385, 0.4788], ["O", 0.5554, 0.281, 0.2888], ["H", 0.3854, 0.4969, 0.2874], ["H", 0.6958, 0.1891, 0.1885], ["H", 0.2717, 0.9998, 0.2084], ["H", 0.3572, 0.8316, 0.3003], ["H", 0.017, 0.6128, 0.9268], ["H", 0.0215, 0.9202, 0.9173], ["H", 0.1274, 0.3691, 0.9003], ["H", 0.2617, 0.8625, 0.9065]]}, "structure_after_r2scan": {"lattice_angstrom": [[10.97, 0.0, 0.0], [-5.485, 9.5, 0.0], [0.0, 0.0, 25.199]], "sites_fractional": [["W", 0.2205, 0.7078, 0.0657], ["S", 0.8866, 0.3741, 0.0033], ["S", 0.8883, 0.3753, 0.1272], ["W", 0.3866, 0.0402, 0.065], ["S", 0.0542, 0.7091, 0.004], ["S", 0.0536, 0.708, 0.1282], ["W", 0.2203, 0.2079, 0.065], ["S", 0.885, 0.8729, 0.0038], ["S", 0.8861, 0.8741, 0.1282], ["W", 0.3866, 0.5409, 0.0654], ["S", 0.0529, 0.2067, 0.0029], ["S", 0.0536, 0.2075, 0.1276], ["W", 0.5535, 0.874, 0.0655], ["S", 0.2201, 0.5412, 0.0029], ["S", 0.2201, 0.5406, 0.1278], ["W", 0.5533, 0.3743, 0.065], ["S", 0.2198, 0.0403, 0.0029], ["S", 0.2198, 0.0415, 0.1269], ["W", 0.7193, 0.7066, 0.0659], ["S", 0.3867, 0.3746, 0.0027], ["S", 0.3868, 0.3741, 0.1275], ["W", 0.8861, 0.0406, 0.0655], ["S", 0.5537, 0.7075, 0.0032], ["S", 0.5526, 0.7071, 0.128], ["W", 0.7198, 0.2072, 0.0651], ["S", 0.387, 0.8737, 0.003], ["S", 0.3871, 0.8743, 0.1279], ["W", 0.8869, 0.5413, 0.0656], ["S", 0.5535, 0.2072, 0.0026], ["S", 0.5516, 0.2072, 0.1269], ["W", 0.0529, 0.8744, 0.0657], ["S", 0.7206, 0.5413, 0.0031], ["S", 0.7194, 0.5396, 0.128], ["W", 0.0538, 0.3742, 0.0652], ["S", 0.7197, 0.0408, 0.0028], ["S", 0.7199, 0.0404, 0.1277], ["Al", 0.5728, 0.3961, 0.7161], ["O", 0.5736, 0.7322, 0.4898], ["O", 0.1519, 0.3874, 0.5264], ["Al", 0.1946, 0.015, 0.2921], ["O", 0.342, 0.5648, 0.4255], ["O", 0.7588, 0.013, 0.8536], ["O", 0.4453, 0.6864, 0.701], ["O", 0.7331, 0.9664, 0.5517], ["O", 0.8985, 0.4247, 0.6936], ["Al", 0.3698, 0.9262, 0.5443], ["Al", 0.6228, 0.6585, 0.3222], ["Mg", 0.0387, 0.5117, 0.3187], ["O", 0.2139, 0.9875, 0.6577], ["Al", 0.2901, 0.0963, 0.7183], ["Al", 0.3116, 0.8959, 0.6649], ["Mg", 0.9238, 0.567, 0.6423], ["Mg", 0.1165, 0.2526, 0.3312], ["Al", 0.3579, 0.1994, 0.5285], ["Al", 0.2936, 0.5933, 0.3616], ["O", 0.8688, 0.6889, 0.6829], ["Al", 0.3693, 0.8247, 0.8286], ["O", 0.2467, 0.4191, 0.6457], ["O", 0.0326, 0.3084, 0.8754], ["Mg", 0.7511, 0.4256, 0.2817], ["Mg", 0.5529, 0.1461, 0.6356], ["Mg", 0.0633, 0.326, 0.7905], ["O", 0.4545, 0.7229, 0.82], ["Al", 0.8245, 0.6725, 0.7523], ["O", 0.9057, 0.9511, 0.7004], ["O", 0.4725, 0.6955, 0.3418], ["O", 0.7943, 0.5303, 0.581], ["O", 0.1816, 0.4472, 0.3236], ["O", 0.2489, 0.1931, 0.3067], ["Al", 0.6803, 0.1143, 0.8391], ["Mg", 0.4367, 0.0057, 0.4333], ["O", 0.3141, 0.0152, 0.2452], ["Al", 0.5816, 0.8915, 0.3349], ["Mg", 0.7519, 0.1135, 0.7139], ["O", 0.4968, 0.0027, 0.8346], ["O", 0.245, 0.7147, 0.7789], ["Mg", 0.4719, 0.1064, 0.7769], ["O", 0.714, 0.2289, 0.2327], ["O", 0.8346, 0.9451, 0.4644], ["O", 0.6672, 0.4147, 0.475], ["O", 0.4359, 0.2547, 0.7476], ["Al", 0.4322, 0.3249, 0.3159], ["Al", 0.653, 0.9214, 0.4836], ["Al", 0.1528, 0.0126, 0.5973], ["O", 0.6508, 0.9347, 0.7452], ["O", 0.6729, 0.7754, 0.6455], ["O", 0.4365, 0.0411, 0.7018], ["O", 0.0575, 0.4988, 0.598], ["O", 0.4596, 0.8978, 0.2877], ["Mg", 0.6584, 0.8429, 0.8124], ["O", 0.1228, 0.2078, 0.4144], ["Al", 0.2298, 0.6515, 0.5995], ["Mg", 0.0807, 0.9486, 0.8135], ["O", 0.2363, 0.796, 0.8757], ["O", 0.9578, 0.438, 0.804], ["O", 0.2263, 0.839, 0.444], ["O", 0.1987, 0.7194, 0.6569], ["Mg", 0.5241, 0.0999, 0.2741], ["Mg", 0.8295, 0.5555, 0.5061], ["Mg", 0.0718, 0.663, 0.8198], ["O", 0.9622, 0.2305, 0.7242], ["O", 0.6685, 0.0802, 0.3287], ["Al", 0.8194, 0.1367, 0.5829], ["Mg", 0.9533, 0.0881, 0.8676], ["O", 0.4008, 0.6643, 0.5922], ["Al", 0.822, 0.3879, 0.7555], ["O", 0.7445, 0.6142, 0.2956], ["Mg", 0.4589, 0.5638, 0.5308], ["Al", 0.016, 0.1054, 0.7298], ["O", 0.9614, 0.7458, 0.7973], ["Mg", 0.5814, 0.8776, 0.6087], ["O", 0.7262, 0.4807, 0.7572], ["Al", 0.2961, 0.3696, 0.7094], ["O", 0.9579, 0.1325, 0.2849], ["O", 0.5184, 0.504, 0.5926], ["Mg", 0.863, 0.7869, 0.4144], ["O", 0.4707, 0.4938, 0.29], ["O", 0.9906, 0.5585, 0.893], ["Al", 0.1627, 0.3083, 0.5875], ["O", 0.6959, 0.7207, 0.7632], ["Al", 0.1029, 0.7315, 0.492], ["Al", 0.5269, 0.6985, 0.4203], ["O", 0.5219, 0.9885, 0.5024], ["Al", 0.0045, 0.4189, 0.5339], ["O", 0.9788, 0.7308, 0.3674], ["Al", 0.9277, 0.707, 0.2987], ["O", 0.6601, 0.6701, 0.3927], ["Mg", 0.8278, 0.1965, 0.2819], ["O", 0.0023, 0.5448, 0.4914], ["Al", 0.6328, 0.7887, 0.7137], ["O", 0.7003, 0.2076, 0.7736], ["O", 0.9891, 0.2139, 0.6092], ["O", 0.0353, 0.9745, 0.8882], ["O", 0.8491, 0.3493, 0.3326], ["O", 0.2484, 0.45, 0.7597], ["O", 0.5247, 0.2423, 0.5614], ["O", 0.3987, 0.3705, 0.4935], ["O", 0.7094, 0.8489, 0.3028], ["Al", 0.6164, 0.4166, 0.5949], ["O", 0.4769, 0.4767, 0.6959], ["O", 0.7048, 0.0978, 0.6371], ["O", 0.1917, 0.1865, 0.7051], ["O", 0.9403, 0.9697, 0.3714], ["O", 0.2465, 0.9767, 0.3537], ["O", 0.2634, 0.0046, 0.5471], ["O", 0.9589, 0.584, 0.2683], ["O", 0.0417, 0.1142, 0.7988], ["O", 0.7496, 0.2547, 0.8832], ["O", 0.9492, 0.7605, 0.488], ["Al", 0.895, 0.9598, 0.3046], ["O", 0.5717, 0.8859, 0.4117], ["Mg", 0.2549, 0.1361, 0.3983], ["O", 0.9682, 0.9009, 0.5942], ["O", 0.2232, 0.1913, 0.5748], ["Al", 0.8612, 0.8272, 0.6519], ["Mg", 0.2392, 0.3762, 0.4578], ["Al", 0.9149, 0.3865, 0.8719], ["Al", 0.1593, 0.8029, 0.3795], ["Mg", 0.022, 0.3666, 0.6639], ["Al", 0.7427, 0.2133, 0.3796], ["O", 0.6018, 0.1941, 0.4182], ["O", 0.8326, 0.2664, 0.537], ["Al", 0.4538, 0.577, 0.6424], ["Al", 0.508, 0.3293, 0.4428], ["Al", 0.9369, 0.0845, 0.4202], ["O", 0.251, 0.0008, 0.7772], ["O", 0.3726, 0.1454, 0.4613], ["Al", 0.3467, 0.6372, 0.7618], ["O", 0.199, 0.6807, 0.3538], ["O", 0.433, 0.9378, 0.609], ["O", 0.8525, 0.1799, 0.4187], ["O", 0.6111, 0.3398, 0.6572], ["Mg", 0.864, 0.8671, 0.5284], ["O", 0.0093, 0.8944, 0.2785], ["O", 0.4246, 0.3324, 0.3845], ["O", 0.228, 0.7496, 0.5422], ["Mg", 0.6574, 0.2331, 0.499], ["O", 0.5523, 0.2837, 0.2931], ["H", 0.3861, 0.5005, 0.2872], ["H", 0.7276, 0.2346, 0.1951], ["H", 0.2968, 0.0293, 0.2089], ["H", 0.3702, 0.8203, 0.2773], ["H", 0.0434, 0.6133, 0.9228], ["H", 0.9964, 0.8957, 0.912], ["H", 0.1193, 0.3601, 0.895], ["H", 0.2544, 0.8799, 0.8944]]}, "definitions": "The barrier for holes is the channel's valence edge less the insulator's, and that for electrons is the insulator's conduction edge less the channel's. By our own rule, the glass's valence edge passes over one filled level for every 20 anions, which in oxides usually puts it 0.2 to 0.7 eV under the highest, and with nitrogen can put it further. Its conduction edge passes over up to as many empty levels that are spread over fewer than ten atoms.", "run_times": ["r²SCAN and HSE06 on the channel in our DFT code, 2 runs (3 to 12 atoms): 22 to 28 s each on 16 vCPUs (AMD EPYC, Intel Xeon).", "melt, quench and vibrations of the glass with PET-MAD, 6 runs (131 atoms): 1,795 to 3,274 s each on 4 vCPUs (AMD EPYC, Intel Xeon).", "r²SCAN relaxation of the glass in our DFT code, 6 runs (131 atoms): 74 to 202 s each on 16 vCPUs (AMD EPYC, Intel Xeon).", "levels of the glass in our DFT code, once with HSE06 and twice with dielectric-dependent PBE0, 6 runs (131 atoms): 227 to 406 s each on 16 vCPUs (AMD EPYC).", "melt and quench of the film with PET-MAD, 16 runs (150 atoms): 1,201 to 4,047 s each on 4 vCPUs (AMD EPYC, Intel Xeon).", "relaxation of the sheet on the film with PET-MAD and D3, 16 runs (186 atoms): 597 to 1,230 s each on 4 vCPUs (AMD EPYC).", "r²SCAN+rVV10 relaxation of the stack in our DFT code, 16 runs (186 atoms): 49 to 216 s each on 16 vCPUs (AMD EPYC, Intel Xeon)."]}